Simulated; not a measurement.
{"formula": "TlBr2", "space_group": "I4_1/a", "property": "refractive index and optical absorption", "method": {"name": "r²SCAN+rVV10 by independent particles, moved to HSE06's gap, without excitons, local fields, phonons or spin–orbit coupling", "program": "dft", "known_error": "In our tests on 54 crystals with direct gaps over 1.2 eV, it missed the refractive index measured below the gap by 3% on average, while Abbe numbers were about a quarter too high, and absorption near the edge was often only half the measured."}, "notes": ["If p, d or f levels of Tl form a band edge, spin–orbit coupling mixes them, which can brighten a weak or forbidden transition, though not one that parity forbids.", "The onsets share the error of HSE06's gap. In our tests on 150 semiconductors to which it gave 1 to 4 eV, HSE06 missed the measured gap by 0.3 eV on average, and was up to about 1 eV too narrow in ionic ones.", "Coordinates of k are in the reciprocal axes of the conventional cell.", "The remaining notes are on the crystal's structure and ground state.", "The gap of a halide in r²SCAN+rVV10 is typically 25 to 35% too narrow, by our tests."], "values": {"refractive_index_at_long_wavelengths": 2.13, "electronic_permittivity": 4.54, "refractive_index_at_589_nm": 2.32, "refractive_index_at_589_nm_by_polarisation": {"across c": 2.33, "along c": 2.32}, "birefringence_at_long_wavelengths": 0.024, "birefringence_at_589_nm": 0.005, "abbe_number": null, "onset_of_direct_absorption_at_1_per_μm_eV": 2.52, "onset_above_band_gap_eV": 0.14, "onset_of_direct_absorption_at_10_per_μm_eV": 2.68, "direct_absorption_at_589_nm_per_μm": 0, "efficiency_of_an_ideal_solar_cell_0.5_μm_thick_by_direct_absorption_percent": 11.2}, "structure": {"origin_choice": 2, "cell": {"a": 7.253, "c": 16.054}, "sites": [["Tl", "4a", 0, 0.25, 0.125], ["Tl", "4b", 0, 0.25, 0.625], ["Br", "16f", 0.1685, 0.0004, 0.2869]], "relaxed_in": "r²SCAN+rVV10", "starting_structure": "a calculated one from the Alexandria database"}, "ground_state": {"method": "r²SCAN+rVV10", "program": "dft", "energy_above_hull_meV_per_atom": 5, "magnetic_order": "none"}, "notes_on_the_results": {"notes": ["Every transition is moved up by 0.63 eV, which makes the least direct gap 2.52 eV, as in HSE06. The band gap in HSE06 is 2.38 eV, and without phonons nothing is absorbed between the two.", "The transition across r²SCAN+rVV10's least direct gap, at a point near k = (0.33, 0.31, 1), is weak: its Kane energy 2|p|²/m is 0.25 eV, as a mean over polarisations (0.00 across c and 0.76 along c). The first transition at that point whose mean Kane energy is 1 eV or more lies 1.88 eV higher.", "The polarisations' onsets lie close together: their spread, from where one reaches 1 per μm to where all do, is 0.02 eV.", "Up to 10 eV, the mean ε₂, smoothed by 0.1 eV, has 5 peaks, of which the lowest in energy and the most prominent are 3.8 at 3.8 eV, 3.2 at 5.1 eV, 5.7 at 6.7 eV and 4.0 at 8.9 eV.", "The mean index rises by 0.4411 from 656 to 486 nm, for an Abbe number of 3.0, which doesn't count, since the crystal absorbs at or near those wavelengths.", "Sunlight (AM1.5G) offers 7.7 mA/cm² above the band gap of 2.38 eV, of which a film 500 nm thick on a mirror, with no reflection at its front, absorbs 5.9 by direct transitions. With only the radiative loss of a perfect absorber with that gap, a film's efficiency would be 11.2%."]}, "run_times": {"this_property": ["HSE06 single point with band energies (12 atoms, 32 k-points, bands at 5 k-points): 28 s on 16 vCPUs (Intel Xeon).", "r²SCAN+rVV10 single point with independent-particle optics (12 atoms, 36 k-points, 18-point k-mesh for the optics, 126 bands, k·p interpolation between the k-points): 57 s on 4 vCPUs (Intel Xeon).", "r²SCAN+rVV10 single point with independent-particle optics (12 atoms, 36 k-points, 1 k-point for the optics, 25 empty bands): 38 s on 4 vCPUs (Intel Xeon).", "Together these used 14 vCPU-minutes."]}}